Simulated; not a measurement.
{"formula": "Hf3PdPt2In2Al", "space_group": "Amm2", "property": "optical response and colour of a metal", "method": {"name": "r²SCAN", "program": "dft", "known_error": "In our tests on 21 metals, its reflectance near 633 nm missed the measured one by 4 percentage points in the median, but by 19 to 28 in copper, TiN and AuAl₂, and in an earlier test by 38 in VN."}, "notes": ["The spectrum is that of independent particles, without local fields or spin–orbit coupling. The free electrons' damping isn't calculated, but taken as 0.1 eV. The transitions between bands are smeared by 0.1 eV, and their lifetimes, which would smooth peaks and dips, are left out.", "A reflectance is a flat surface's at normal incidence, and the colour is that of its mirror reflection in daylight. They and ε are means over polarisations. The film is free-standing and has that mean ε, and the sunlight is AM1.5G. The sphere is far smaller than the wavelength, and a value for a range is a mean over photon energy.", "The lowest plasmon is taken as the first energy at which ε₁ rises through zero with an ε₂ under 2, or under 5 if that zero is sharp. The strongest peak of energy loss can lie far higher. Over 8 eV ε₁ often grazes zero, so the plasmon can be many eV wide, and another zero could have counted. Its energy hasn't been tested against measurement."], "caution": "Some of these results are doubtful; see the notes after them.", "structure": {"cell": {"a": 3.585, "b": 12.806, "c": 7.277}, "sites": [["Hf", "2a", 0, 0, 0], ["Hf", "4d", 0, 0.1968, 0.3812], ["Pd", "2a", 0, 0, 0.5664], ["Pt", "4e", 0.5, 0.1611, 0.0997], ["In", "4e", 0.5, 0.1313, 0.7201], ["Al", "2b", 0.5, 0, 0.326]], "relaxed_in": "r²SCAN", "starting_structure": "a calculated one from the Open Quantum Materials Database"}, "values": {"unscreened_plasma_energy_of_free_electrons_eV": 3.04, "least_unscreened_plasma_energy_over_polarisations_eV": 0.85, "polarisation_of_plasmon_and_onset": "along a", "lowest_plasmon_eV": 14.5, "interband_onset_eV": null, "reflectance_percent": {"450 nm": 54, "550 nm": 55, "633 nm": 54, "650 nm": 53}, "permittivity_at_633_nm": {"ε1": 11, "ε2": 27}, "interband_ε2": {"0.5 eV": 7.9, "0.75 eV": 15, "1 eV": 29, "1.25 eV": 28, "1.5 eV": 22, "2 eV": 27, "3 eV": 13, "5 eV": 12}, "colour_CIELAB": {"L*": 79, "a*": -2, "b*": 1, "C*": 2}, "sunlight_absorbed_by_an_opaque_piece_percent": 46, "daylight_through_a_10_nm_film_percent": 17, "width_of_hyperbolic_range_eV": 0.41, "absorption_of_a_small_sphere_in_water_um2_per_um3": {"400 to 700 nm": 13, "700 to 1350 nm": 3.9}, "mean_interband_ε2_from_800_to_2500_nm": 22}, "ground_state": {"method": "r²SCAN", "program": "dft", "energy_above_hull_meV_per_atom": 1, "magnetic_order": "none"}, "notes_on_the_results": {"notes": ["The free electrons' plasma energy is 3.04 eV (5.1 along a, 1.0 along b and 0.9 along c). The plasmon is given for light polarised along a, where the crystal conducts best. That polarisation's ε₁ first rises through zero at 0.86 eV, but with an ε₂ of 20 that is too damped to count as a plasmon. The lowest zero that is sharp, or has little loss, is the plasmon at 14.50 eV.", "Up to 8 eV, the mean ε₂ of the transitions between bands has local peaks of 30 at 1.1 eV and 27 at 2.1 eV. For light polarised along a, the ε₂ of the transitions between bands is already over 1 at 0.3 eV, the lowest energy that is looked at, so no onset is given. A clear window, in which it stays under 1 just above the plasmon, is looked for only where the plasmon lies under 5 eV.", "At 633 nm, depending on the polarisation, it reflects 49% along a, 56% along b and 56% along c, a contrast of 7 points.", "The absorption of a small sphere of it in water has no strong, clear peak between 0.5 and 5 eV, but rises to 43 μm² per μm³ by 5 eV. The sphere's plasmon needs ε₁ near −3.5 and a small ε₂.", "From 0.3 eV, the lowest energy that is looked at, to 0.71 eV the crystal is hyperbolic: ε₁ is negative for one polarisation and positive for another, and in both larger in size than ε₂. The loss matters least at 0.38 eV, where ε is −136 + 49i along a, 32 + 8.4i along b and 36 + 3.6i along c. Its upper end is set by the negative ε₁, and just beyond it ε is −15 + 16i along a.", "Its free electrons move almost only along one direction. Such a metal often opens a gap by a Peierls distortion, which needs a larger cell or less symmetry than the relaxation allows."]}, "run_times": {"this_property": ["r²SCAN single point with independent-particle optics (9 atoms, 360 k-points, 180-point k-mesh for the optics, 161 bands, k·p interpolation between the k-points): 2.2 min on 4 vCPUs (AMD EPYC)."]}}